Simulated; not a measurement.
{"formula": "CaTi(SO4)3", "space_group": "R3c", "property": "surface energy and band edges", "of": {"face": "(1 0 -1 4)", "terminations": ["O, with TiO2 at 0.27 Å beneath it as cut", "Ca, with O at 0.29 Å beneath it as cut"]}, "method": {"name": "r²SCAN on a slab", "program": "dft"}, "notes": ["The cut breaks 3.7 Ca–O (2.31 Å) and 3.7 Ti–O (1.94 Å) bonds per nm², for the two new faces together.", "The slab's two sides differ, so its energy and stress are their means, and any pair of numbers is in the order of the terminations.", "The slab is bare and stoichiometric. A learned potential (PET-OMat) chose its cut.", "The remaining notes are on the crystal's structure and ground state.", "The gap in r²SCAN is typically 20 to 30% too narrow, by our tests."], "caution": "Some of these results are doubtful; see the notes after them.", "structure": {"cell": {"a": 8.645, "c": 23.01}, "sites": [["Ca", "6a", 0, 0, -0.0001], ["Ti", "6a", 0, 0, 0.2135], ["S", "18b", 0.0842, 0.3671, 0.282], ["O", "18b", 0.0292, 0.207, 0.5674], ["O", "18b", 0.0299, 0.2696, 0.9712], ["O", "18b", 0.1026, 0.21, 0.2629], ["O", "18b", 0.2201, 0.4518, 0.3302]], "relaxed_in": "r²SCAN", "starting_structure": "a calculated one from the Materials Project", "slab": {"atoms": 170, "thickness_A": 22.8, "surface_cell": {"a": 8.64, "b": 12.59, "gamma": 90.0}}}, "values": {"mean_surface_energy_J_per_m2": null, "ionisation_energy_eV": null, "electron_affinity_eV": null}, "ground_state": {"method": "r²SCAN", "program": "dft", "energy_above_hull_meV_per_atom": 0, "magnetic_order": "none"}, "notes_on_the_results": {"notes": ["As cut, the slab has an electric field inside, from a polar cut or from charge that passes between its sides, and it wasn't relaxed. Another termination of this face needn't have one. Such a field tilts a slab's levels, and makes its energy depend on its thickness. So its figures are unreliable, and none is given as a value."], "on_the_method": {"known_error": "None applies, since it gives no value."}}, "run_times": {"this_property": ["The learned potential PET-OMat, first guess at the structure, which DFT may not use (34 atoms): 10 s on 4 vCPUs (Intel Xeon).", "The learned potential PET-OMat, screening and relaxations of candidate slabs, 6 runs: from 4.2 min (at most 128 atoms, 1 face) to 17 min (at most 128 atoms, 8 faces) on 16 vCPUs (AMD EPYC), summing to 55 min.", "r²SCAN single point, 19 runs: from 16 s (34 atoms, 42 k-points) to 12 min (170 atoms, 24 k-points, cell with vacuum) on 16 vCPUs (AMD EPYC), summing to 63 min.", "r²SCAN single point, 4 runs (34 atoms, 36 k-points): 22 to 53 s each on 4 vCPUs (AMD EPYC), summing to 2.2 min.", "r²SCAN relaxation in a fixed cell, 2 runs (4 k-points, cell with vacuum): 2.5 min (102 atoms, 14 steps) and 2.6 min (170 atoms, 10 steps) on 16 vCPUs.", "r²SCAN single point with band energies (170 atoms, 6 k-points, bands at 14 k-points, cell with vacuum): 3.9 min on 16 vCPUs (AMD EPYC).", "r²SCAN single point with band energies, 2 runs (34 atoms, bands at 1 k-point): 14 s (16 k-points) and 19 s (25 k-points) on 4 vCPUs (AMD EPYC).", "HSE06 single point (34 atoms, 25 k-points): 34 s on 16 vCPUs (AMD EPYC).", "Together these used 34 vCPU-hours.", "These runs were for 7 cuts of its faces together."]}}